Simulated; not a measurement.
{"formula": "Hf3RhAu2Al3", "space_group": "P-62m", "property": "electric field gradients and quadrupole couplings", "method": {"name": "r²SCAN", "program": "dft", "known_error": "These runs use's own PAW data, which differ from the ground state's."}, "notes": ["The gradients are for atoms at rest. Vzz is the tensor's principal value of largest size. A coupling is the size of eQVzz/h, for the isotope's tabulated quadrupole moment Q (Stone, IAEA, INDC(NDS)-0833, 2021).", "Spin–orbit coupling is left out, which can move the gradients at and beside Hf and Au. In our tests it moved some heavy elements' by next to nothing, and Bi's in Bi₂Se₃ by over half."], "caution": "Some of these results are doubtful; see the notes after them.", "values": {"sites": {"Hf": {"Vzz_1e21_V_per_m2": -12.8, "asymmetry": 0.63, "isotope": "177Hf", "quadrupole_coupling_size_MHz": 1043, "highest_NQR_line_MHz": 214}, "Rh": {"Vzz_1e21_V_per_m2": -6.13, "asymmetry": 0.0}, "Au": {"Vzz_1e21_V_per_m2": -13.7, "asymmetry": 0.0, "Vzz_axis": "along c", "isotope": "197Au", "quadrupole_coupling_size_MHz": 182, "highest_NQR_line_MHz": 90.8}, "Al": {"Vzz_1e21_V_per_m2": -1.22, "asymmetry": 0.27, "isotope": "27Al", "quadrupole_coupling_size_MHz": 4.34, "highest_NQR_line_MHz": 1.28}}}, "structure": {"cell": {"a": 6.694, "c": 4.101}, "sites": [["Hf", "3f", 0.4109, 0, 0], ["Rh", "1a", 0, 0, 0], ["Au", "2d", "1/3", "2/3", 0.5], ["Al", "3g", 0.7602, 0, 0.5]], "relaxed_in": "r²SCAN", "starting_structure": "a calculated one from the Open Quantum Materials Database"}, "ground_state": {"method": "r²SCAN", "program": "dft", "energy_above_hull_meV_per_atom": 0, "magnetic_order": "none"}, "notes_on_the_results": {"notes": ["By Löwdin's projections in the DFT code, Au's d orbitals hold 9.42 electrons, and dxy + dx²−y² − (dxz + dyz)/2 − dz² is +0.02, with z along the axis of Vzz. These counts move charge from anions to cations, so they compare only between sites with like neighbours, and to about 0.03 electron. A positive imbalance makes Vzz more positive, but uneven p orbitals, which aren't counted, often outweigh it.", "The gradient at Au is less sure than the known error says. Those of linear gold(I) were 11 to 38% too small, and those of square-planar gold(III) up to 1.9 mm/s off, most of all where the measured one is near zero.", "At Hf, Rh and Al, a coarser mesh of k-points may change the gradient by up to a quarter, or by 0.04 × 10²¹ V/m² where it is small."]}, "run_times": {"this_property": ["r²SCAN single point with electric field gradients (9 atoms, 2,880 k-points): 98 s on 4 vCPUs (Intel Xeon).", "r²SCAN single point with electric field gradients on a coarser k-mesh as a check (9 atoms, 1,600 k-points): 65 s on 4 vCPUs (Intel Xeon).", "r²SCAN single point (9 atoms, 768 k-points): 42 s on 4 vCPUs (AMD EPYC).", "Together these used 14 vCPU-minutes."]}}